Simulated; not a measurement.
{"formula": "BiCu3S3", "space_group": "P2_12_12_1", "property": "the phonon spectrum, its stability, and the vibrational entropy and zero-point energy", "method": {"name": "harmonic phonons, starting from the crystal as relaxed in r²SCAN", "program": "dft", "settings": {"functional": "r2SCAN"}, "run_in": "r²SCAN", "as_run": ["Harmonic phonons with r²SCAN, by frozen waves at 8 distinct wavevectors, interpolated by phonopy from a superlattice that is at least 13 Å across. The LO–TO splitting is from Born charges and ε∞ found by perturbation theory with r²SCAN."], "by_quantity": ["standard entropy: r²SCAN, harmonic, at 298 K", "heat capacity: r²SCAN, harmonic, at constant volume, at 298 K", "highest phonon at Γ without LO–TO splitting: r²SCAN, harmonic"], "in_general": "Force constants come from frozen waves, after relaxing the crystal again if the functional is another, and the LO–TO splitting from Born charges. Anharmonicity is left out, so a structure that heat keeps stable can have imaginary modes. Soft modes depend strongly on the cell, and therefore on the functional. Nine in ten simple crystals' entropies lie within 6% of measured ones (76 tests; CRC Handbook; Robie and Hemingway, 1995). The DFT code gives the forces and Born charges. Our own scripts find the force constants and frequencies at the calculated wavevectors. phonopy interpolates between them, and the scripts sum over its modes."}, "notes": ["Harmonic phonons with r²SCAN, by frozen waves at 8 distinct wavevectors, interpolated by phonopy from a superlattice that is at least 13 Å across. The LO–TO splitting is from Born charges and ε∞ found by perturbation theory with r²SCAN.", "Dispersion: every mode's frequency in cm⁻¹ along three lines from Γ, in the reciprocal axes of the conventional cell, up to the wave that doubles the primitive cell. A point with * is interpolated. At ζ = 0 the modes have the field of a long wave along that line."], "structure": {"cell": {"a": 6.659, "b": 7.73, "c": 10.46}, "sites": [["Bi", "4a", 0.1232, 0.1961, 0.263], ["Cu", "4a", 0.0256, 0.5599, 0.5417], ["Cu", "4a", 0.0645, 0.1734, 0.5962], ["Cu", "4a", 0.1282, 0.3637, 0.9145], ["S", "4a", 0.0932, 0.8088, 0.4271], ["S", "4a", 0.1019, 0.8271, 0.0585], ["S", "4a", 0.118, 0.5514, 0.7491]], "relaxed_in": "r²SCAN", "starting_structure": "a measured one from the Crystallography Open Database"}, "values": {"has_no_imaginary_phonon_by_r²SCAN": true, "lowest_optical_phonon_at_Γ_(negative_if_imaginary)_by_r²SCAN_in_cm⁻¹": 31, "highest_phonon_at_Γ_without_the_LO_shift_by_r²SCAN_in_cm⁻¹": 346, "lowest_phonon_among_the_waves_that_double_the_cell_(negative_if_imaginary)_by_r²SCAN_in_cm⁻¹": 25, "most_imaginary_phonon_(negative_or_0_if_there_is_none)_by_r²SCAN_in_cm⁻¹": 0, "top_of_the_phonon_spectrum_by_r²SCAN_in_cm⁻¹": 347, "mean_phonon_frequency_by_r²SCAN_in_cm⁻¹": 166, "ratio_of_the_lowest_phonon_gap's_upper_edge_to_its_lower_(1_if_there_is_no_gap)_by_r²SCAN": 1.41, "zero-point_energy_by_r²SCAN_in_meV_per_atom": 30.8, "vibrational_entropy_at_298_K_by_r²SCAN_in_J/(K·mol_of_atoms)": 38.1, "harmonic_heat_capacity_at_298_K_by_r²SCAN_in_J/(K·mol_of_atoms)": 23.2}, "notes_on_the_results": {"notes": ["Stability: no mode is imaginary at the wavevectors that were calculated, and the interpolation finds none between them, though it can miss a weak instability to a uniform strain.", "At Γ the optical modes are at 31, 37, 38, 40, 41, 44, 49, 49, 50, 52, 55, 58, 59, 61, 61, 61, 62, 63, 66, 67, 68, 70, 71, 72, 74, 77, 84, 85, 88, 92, 93, 100, 102 (×2), 106, 118, 123, 125, 130, 135, 140, 142, 151, 153, 156, 221, 225, 226, 231, 233, 236, 236, 239, 244, 245, 251, 252, 264, 265, 266, 269, 276, 279, 280, 285, 294, 297, 302, 303, 304, 306, 308, 310, 310, 316, 330, 336, 343, 344, 345 and 346 cm⁻¹. That is without the field of a longitudinal wave, which raises no mode above the highest. The whole spectrum's top is 347 cm⁻¹.", "On the zone's boundary, where a wave doubles the cell, the lowest mode at each point is 25 cm⁻¹ at q = (0, 1/2, 0), 27 cm⁻¹ at q = (0, 0, 1/2), 27 cm⁻¹ at q = (0, 1/2, 1/2), 28 cm⁻¹ at q = (1/2, 1/2, 0), 28 cm⁻¹ at q = (1/2, 0, 0), 30 cm⁻¹ at q = (1/2, 0, 1/2) and 31 cm⁻¹ at q = (1/2, 1/2, 1/2). The softest has 44% of its kinetic energy on Bi, 38% on Cu and 19% on S, and moves the atoms mostly along a. Cu moves furthest. Here q is in the reciprocal axes of the conventional cell.", "Branches, with each element's share of their kinetic energy: 48 from 0 to 156 cm⁻¹ (64% Cu, 23% Bi, 12% S); 12 from 220 to 255 cm⁻¹ (76% S, 22% Cu); 24 from 264 to 347 cm⁻¹ (87% S, 10% Cu). The widest gap between them spans 64 cm⁻¹. The lowest gap runs from 156 to 220 cm⁻¹, and the frequency of its upper edge is 1.41 times that of its lower edge.", "The mean frequency is 166 cm⁻¹. By element it is 76 for Bi, 112 for Cu and 249 for S. At 298 K the root-mean-square displacement along one axis, averaged over all directions, is 0.130 Å for Bi, 0.168 Å for Cu and 0.134 Å for S.", "The zero-point energy is 30.8 meV per atom, and the vibrational free energy, with it, is −35 meV per atom at 298 K, −183 at 600 K and −439 at 1000 K. At 298 K the entropy is 38.1 and the heat capacity at constant volume 23.2 J/(K·mol of atoms), which is 93% of 3R. These leave out anharmonicity and thermal expansion.", "Along (ζ, 0, 0), ζ = 0: 0 (×3), 31, 37, 38, 40, 41, 44, 49, 49, 50, 52, 55, 58, 59, 61, 61, 61, 62, 63, 66, 67, 68, 70, 71, 72, 74, 78, 84, 85, 88, 92, 93, 100, 102 (×2), 106, 118, 123, 126, 130, 135, 140, 142, 151, 153, 156, 221, 226, 229, 230, 233, 236, 236, 244, 244, 245, 251, 252, 264, 265, 266, 269, 276, 279, 285, 289, 297, 297, 302, 303, 304, 306, 308, 310, 310, 316, 330, 336, 343, 344, 345, 346; ζ = 1/4*: 17, 23, 29, 34, 35, 37, 38, 43, 44, 46 (×2), 48, 49, 51, 53, 54, 59, 60, 61, 63, 65, 67, 69, 70, 72, 73, 74, 77, 82, 82, 84, 89, 92, 97, 100, 101, 103, 106, 114, 124, 125, 129, 135, 138, 145, 150, 152, 155, 220, 226, 227, 231, 232, 233, 237, 241, 244, 245, 252, 253, 266, 266, 268, 274, 274, 280, 287, 290, 295, 299, 300, 302, 304, 306, 306, 310, 315, 315, 328, 332, 341, 343, 344, 345; ζ = 1/2: 28 (×2), 33 (×2), 37 (×2), 39 (×2), 41 (×2), 46 (×2), 51 (×2), 55 (×2), 57 (×2), 61 (×2), 68 (×2), 69 (×2), 74 (×2), 80 (×2), 82 (×2), 88 (×2), 96 (×2), 105 (×2), 105 (×2), 113 (×2), 128 (×2), 134 (×2), 148 (×2), 153 (×2), 221 (×2), 229 (×2), 231 (×2), 239 (×2), 243 (×2), 253 (×2), 268 (×2), 271 (×2), 279 (×2), 290 (×2), 296 (×2), 301 (×2), 303 (×2), 310 (×2), 319 (×2), 323 (×2), 340 (×2), 345 (×2).", "Along (0, ζ, 0), ζ = 0: 0 (×3), 31, 37, 38, 40, 41, 44, 49, 49, 50, 52, 55, 58, 59, 61, 61, 61, 62, 63, 66, 67, 68, 71, 72, 73, 74, 77, 84, 85, 88, 92, 95, 100, 102, 102, 106, 118, 123, 125, 131, 135, 141, 142, 151, 153, 156, 221, 225, 230, 231, 235, 236, 236, 239, 245, 250, 251, 252, 264, 265, 266, 269, 276, 280, 282, 288, 294, 297, 302, 303, 306, 306, 308, 310, 310, 316, 331, 336, 343, 344, 345, 346; ζ = 1/4*: 14, 20, 24, 30, 34, 35, 40, 42, 46, 47, 49, 50, 51, 53, 57, 58, 58, 62, 63, 65, 65, 66, 67, 69, 71, 71, 73, 74, 78, 80, 84, 90, 91, 94, 98, 101, 105, 106, 115, 121, 129, 131, 135, 140, 146, 152, 153, 155, 221, 226, 227, 232, 234, 235, 238, 239, 244, 249, 251, 252, 265, 266, 266, 269, 276, 278, 281, 286, 294, 297, 301, 302, 306, 308, 310, 310, 310, 316, 332, 335, 343, 344, 345, 346; ζ = 1/2: 25 (×2), 30 (×2), 36 (×2), 40 (×2), 43 (×2), 48 (×2), 55 (×2), 56 (×2), 60 (×2), 65 (×2), 68 (×2), 68 (×2), 71 (×2), 75 (×2), 80 (×2), 84 (×2), 93 (×2), 98 (×2), 106 (×2), 117 (×2), 133 (×2), 136 (×2), 151 (×2), 153 (×2), 222 (×2), 230 (×2), 233 (×2), 239 (×2), 246 (×2), 253 (×2), 266 (×2), 268 (×2), 275 (×2), 283 (×2), 295 (×2), 301 (×2), 307 (×2), 310 (×2), 314 (×2), 333 (×2), 343 (×2), 346 (×2).", "Along (0, 0, ζ), ζ = 0: 0 (×3), 31, 38, 38, 40, 41, 44, 49, 49, 50, 52, 55, 58, 59, 61, 61, 61, 62, 63, 66, 67, 68, 70, 71, 73, 74, 77, 84, 85, 88, 92, 93, 100, 102 (×2), 106, 118, 123, 125, 130, 136, 140, 142, 151, 153, 156, 225, 225, 226, 230, 233, 236 (×2), 239, 244, 245, 252, 255, 264, 265, 269, 271, 279, 280, 285, 291, 294, 297, 302, 303, 304, 306, 308, 310, 310, 316, 330, 336, 343, 344, 345, 346; ζ = 1/4*: 15, 15, 30, 32, 36, 38, 40, 43, 43, 45, 49, 49, 52, 55, 56, 57, 61, 62, 62, 63, 65, 66, 66, 66, 71, 72, 74, 75, 77, 81, 84, 86, 93, 93, 99, 100, 103, 105, 117, 122, 126, 130, 137, 140, 144, 149, 154, 155, 223, 224, 229, 232, 234, 235, 236, 238, 246, 246, 251, 253, 264, 264, 270, 273, 277, 282, 284, 290, 296, 296, 298, 302, 305, 307, 308, 309, 313, 316, 331, 335, 343, 344, 346, 346; ζ = 1/2: 27 (×2), 28 (×2), 37 (×2), 42 (×2), 46 (×2), 49 (×2), 52 (×2), 56 (×2), 61 (×2), 63 (×2), 66 (×2), 67 (×2), 72 (×2), 76 (×2), 77 (×2), 84 (×2), 93 (×2), 98 (×2), 104 (×2), 118 (×2), 129 (×2), 139 (×2), 146 (×2), 155 (×2), 222 (×2), 232 (×2), 234 (×2), 236 (×2), 248 (×2), 251 (×2), 264 (×2), 274 (×2), 278 (×2), 287 (×2), 296 (×2), 299 (×2), 305 (×2), 309 (×2), 316 (×2), 333 (×2), 343 (×2), 346 (×2)."]}, "run_times": {"this_calculation": ["r²SCAN single point, 191 runs: from 46 s (28 atoms, 128 k-points) to 11 min (56 atoms, 64 k-points) on 16 vCPUs, summing to 13 h.", "r²SCAN DFPT permittivity and Born charges with their ground state (28 atoms, 54 k-points, 54-point k-mesh for the density and further k-points of its own for the field's response): 5.7 min on 16 vCPUs (Intel Xeon).", "phonopy, phonon spectrum and thermal properties from given force constants (28 atoms): 5 s on 4 vCPUs (AMD EPYC).", "phonopy, phonon dispersion from given force constants (28 atoms): 2 s on 4 vCPUs (AMD EPYC).", "Together these used 209 vCPU-hours."]}}